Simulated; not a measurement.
{"formula": "Ba3CaPu2O9", "space_group": "P321", "property": "magnetic ground state among collinear orders", "method": {"name": "r²SCAN+U (U = 1 eV on Pu)", "program": "dft", "known_error": "Our tests don't give its error for the magnetic order of a compound of Np or Pu, and it can choose the wrong order, or give one to a crystal that really has none."}, "notes": ["The moments are spins alone, and a site's is that within a sphere whose radius is about 0.4 of its atom's shortest bond.", "A label such as O2 counts that element's sites, in the structure's order.", "The values with spin–orbit coupling rest on a further run, with no atom moved and the spins started along c. All the others leave it out. A small change in an actinide's spin doesn't show that the coupling matters little.", "The moments on plutonium are the spins alone, without the orbital moment, which opposes the spin and is usually as large or larger. The real moments on plutonium, and their order, may be quite different, or they may vanish."], "caution": "Some of these results are doubtful; see the notes after them.", "values": {"magnetic_order": "antiferromagnetic", "kind_of_order_is_decided_in_this_method": true, "net_moment_μB_per_formula_unit": 0.0, "site_moments_μB": {"Pu": [2.73, -2.73], "O2": [0.04, -0.04]}, "with_spin_orbit": {"sizes_of_spin_moments_μB": {"Pu": 2.55}}, "without_it_on_the_same_k_points": {"sizes_of_spin_moments_μB": {"Pu": 2.73}}}, "structure": {"cell": {"a": 6.145, "c": 7.529}, "sites": [["Ba", "1a", 0, 0, 0], ["Ba", "2d", "1/3", "2/3", 0.3498], ["Ca", "1b", 0, 0, 0.5], ["Pu", "2d", "1/3", "2/3", 0.8354], ["O", "3e", 0.4452, 0, 0], ["O", "6g", 0.131, 0.7809, 0.6771]], "relaxed_in": "r²SCAN+U (U = 1 eV on Pu)", "starting_structure": "a calculated one from the Alexandria database"}, "ground_state": {"method": "r²SCAN+U", "program": "dft", "energy_above_hull_meV_per_atom": 0}, "notes_on_the_results": {"notes": ["By their coarse meshes of k-points, the list's energies can be several meV off.", "The crystal's relaxation began in space group P-3m1 with 15 atoms in the primitive cell, and didn't keep that symmetry.", "Spins are opposed in all of the Pu–Pu pairs at 4.33 Å and in none at 6.14 Å. The spins form (001) layers 2.5 to 5.1 Å apart, two up and two down. The pairs that O bridges at over 140° are Pu–O–Pu at 4.33 Å (162°), all opposed.", "This is the lowest state found from nine collinear starts. The list's distances and energies, per Pu, are from rougher runs with fewer k-points, on the structure relaxed from parallel spins. With the full k-points, and relaxed only where that promised a gain, this state lies 19.0 meV per Pu below parallel spins. Relaxing this order promised next to no gain, so its structure is the one to which the parallel start relaxed. The list leaves out further states, from −6.3 up.", "The electrons with a U may settle in several states, and this is the lowest that a search found in this cell. The orbitals with a U have less symmetry than the starting structure, and the atoms were free to follow. An order of f orbitals can distort a crystal far more here than it really does. A run that starts from free atoms' orbitals, with high parallel spins, ends instead in another insulating state. That lies 12 meV per atom above the lowest state that a search of the orbitals finds, with both on a starting guess that a learned potential had relaxed and DFT hadn't."]}}